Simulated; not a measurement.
{"formula": "BaCuScTe2S", "space_group": "Cmcm", "property": "orbital make-up of the electronic states", "method": {"name": "r²SCAN+rVV10, with Löwdin's projections of the states", "program": "our DFT code", "known_error": "In our tests on 61 crystals, our DFT code and VASP agreed within 0.05 eV on a centre and 1 point on a share nine times in ten, but another choice of orbitals often changes a share by 10 to 60% of itself, and typically moves a centre by 0.1 eV, or by 0.3 for an early metal's d and 0.7 for a metal's p."}, "notes": ["Our DFT code projects the states on free atoms' orbitals, made orthogonal by Löwdin's method, and our own script averages over energy, so counts and shares are approximate.", "A shell's centre is the mean energy of the middle 80% of its filled states, over all its element's atoms, and its marks are the means around their 10% and 90% points. Its count includes its share of the bonds, so a formally empty shell has one too.", "Energies are from the valence-band top, and states are counted down to −12 eV, or −17 for Ba 5p, Sc 3d, Te 5s, Te 5p and S 3p. A shell may have gaps between its marks, so its centre is a mean and needn't be a level. Weight in a distant band can pull a mark far out, and the centre too.", "The shares of the highest filled and the lowest empty state are means over any states that are degenerate with them. Those within 0.3 eV can differ, since a flatter band nearby can outweigh that state.", "The rest of the states lies in shells that aren't named, such as most elements' outer s, or in no orbital, as between the atoms. Most metals' empty p shells aren't projected on, so their neighbours' counts and shares take in part of that weight.", "The empty d shell of Ba is projected on for the shares, and not for the counts.", "The d shells of Ba and Sc are wide enough to take in part of the neighbours' states, so their weight in the filled states can be too high.", "These states are calculated without spin–orbit coupling, which would split Ba 5p and Te 5p.", "The remaining notes are on the crystal's structure and ground state.", "r²SCAN+rVV10 puts Cu's and Ag's filled d levels too high, so such a compound's gap is typically 0.6 to 1.1 eV too narrow, and can close.", "With spin–orbit coupling a gap in r²SCAN+rVV10 is usually too narrow, so it needn't be nearer the real one than the gap without."], "structure": {"cell": {"a": 4.144, "b": 14.528, "c": 10.348}, "sites": [["Ba", "4c", 0, 0.2747, 0.25], ["Cu", "4c", 0, 0.5209, 0.25], ["Sc", "4a", 0, 0, 0], ["Te", "8f", 0, 0.3647, 0.5562], ["S", "4c", 0, 0.9433, 0.25]], "relaxed_in": "r²SCAN+rVV10", "starting_structure": "a calculated one from the Open Quantum Materials Database"}, "values": {"filled_shells": {"Ba 5p": {"electrons_per_atom": 6.0, "centre_eV": -13.51, "lower_mark_eV": -14.1, "upper_mark_eV": -12.5}, "Cu 3d": {"electrons_per_atom": 9.8, "centre_eV": -2.3, "lower_mark_eV": -3.7, "upper_mark_eV": -1.0}, "Sc 3d": {"electrons_per_atom": 1.7, "centre_eV": -2.75, "lower_mark_eV": null, "upper_mark_eV": -1.1}, "Te 5s": {"electrons_per_atom": 1.8, "centre_eV": -11.01, "lower_mark_eV": -11.8, "upper_mark_eV": -9.4}, "Te 5p": {"electrons_per_atom": 5.0, "centre_eV": -2.59, "lower_mark_eV": -4.3, "upper_mark_eV": -0.9}, "S 3p": {"electrons_per_atom": 5.1, "centre_eV": -3.72, "lower_mark_eV": -5.1, "upper_mark_eV": -1.2}}, "shares_within_0.3_eV_of_the_valence_band_top_percent": {"Te 5p": 48, "Cu 3d": 25, "S 3p": 20, "Sc 3d": 3, "Ba 5d": 1, "the rest": 2}, "shares_within_0.3_eV_of_the_conduction_band_bottom_percent": {"Sc 3d": 55, "Ba 5d": 25, "Te 5p": 5, "Cu 3d": 4, "S 3p": 3, "the rest": 8}, "shares_of_the_highest_filled_state_percent": {"Te 5p": 51, "Cu 3d": 25, "S 3p": 23, "the rest": 1}, "shares_of_the_lowest_empty_state_percent": {"Sc 3d": 53, "Ba 5d": 29, "Cu 3d": 5, "S 3p": 3, "Te 5p": 2, "the rest": 9}}, "ground_state": {"method": "r²SCAN+rVV10", "program": "our DFT code", "energy_above_hull_meV_per_atom": 24, "magnetic_order": "none"}, "notes_on_the_results": {"notes": ["Part of Sc 3d lies far down, among the s bands, which pull its lower mark down to −7.7 eV, so that isn't given as a value.", "The highest energy at which Ba 5p holds most of the states is −13.12 eV, with no empty range between that and the next filled states."]}, "run_times": {"this_property": ["Our DFT code, r²SCAN+rVV10 single point with density of states, 2 runs (12 atoms, 192 k-points, 1,176-point k-mesh for the density of states): 41 to 44 s each on 16 vCPUs (AMD EPYC).", "Of these, the runs added for the analysis of the shells (methods run: r²SCAN+rVV10) used 12 vCPU-minutes.", "Of these, the runs added for the analysis of the band edges (methods run: r²SCAN+rVV10) used 11 vCPU-minutes.", "A calculation may also rest on runs that weren't added for it."]}}